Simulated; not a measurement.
{"formula": "Mg5ZnSn4", "space_group": "P4/mmm", "property": "Mössbauer parameters", "of": {"nucleus": "119Sn"}, "method": {"name": "r²SCAN", "program": "dft", "known_error": "In our tests its isomer shifts missed 27 measured ones by 0.12 mm/s on average, and its splittings were typically a quarter off, and too large for tin(II)."}, "notes": ["The parameters are for atoms at rest. Velocities are for the γ ray of 23.87 keV. The splitting has the sign of eQVzz, for the excited level's tabulated quadrupole moment Q of −132 mb (Stone, IAEA, INDC(NDS)-0833, 2021). A site's number counts its element's sites in the structure's order.", "The isomer shift is against CaSnO₃ or SnO₂, from the density at the nucleus by a straight line that is fitted to the measured shifts of 27 sites. How well it ranks similar crystals hasn't been tested.", "Spin–orbit coupling is left out, which can move the gradients at and beside Sn. In our tests it moved some heavy elements' by next to nothing, and Bi's in Bi₂Se₃ by over half.", "The remaining notes are on the crystal's structure and ground state.", "r²SCAN puts grey tin, the reference for Sn, about 0.1 eV per atom too far below white tin, the metal (against the real difference in Mehl et al., arXiv:2010.07168). So a metal's formation energy can be about 0.1 eV too high for each Sn atom, as our fit to measured intermetallics also finds, with a wide scatter. That changes its energy above the hull only where elemental Sn is a competing phase."], "caution": "Some of these results are doubtful; see the notes after them.", "structure": {"cell": {"a": 3.63, "c": 17.055}, "sites": [["Mg", "1a", 0, 0, 0], ["Mg", "2g", 0, 0, 0.2099], ["Mg", "2g", 0, 0, 0.4136], ["Zn", "1d", 0.5, 0.5, 0.5], ["Sn", "2h", 0.5, 0.5, 0.1045], ["Sn", "2h", 0.5, 0.5, 0.3135]], "relaxed_in": "r²SCAN", "starting_structure": "a calculated one from the Alexandria database"}, "values": {"sites": {"Sn1": {"isomer_shift_mm_per_s": 2.61, "quadrupole_splitting_mm_per_s": -0.07}, "Sn2": {"isomer_shift_mm_per_s": 2.52, "quadrupole_splitting_mm_per_s": 0.11, "Vzz_1e21_V_per_m2": -1.33, "asymmetry": 0, "Vzz_axis": "along c (towards a neighbouring Zn)"}}, "mean_isomer_shift_mm_per_s": 2.56}, "ground_state": {"method": "r²SCAN", "program": "dft", "energy_above_hull_meV_per_atom": 167, "magnetic_order": "none"}, "notes_on_the_results": {"notes": ["At Sn1, a coarser mesh of k-points changes the quadrupole splitting by 0.03 mm/s.", "So its gradient, in 10²¹ V/m², isn't given as a value: Vzz = +0.80 along c and η = 0.", "At Sn2, a coarser mesh of k-points changes the quadrupole splitting by 0.02 mm/s.", "By Löwdin's projections, Sn1's valence shell holds 1.83 s and 3.30 p electrons, of which the p orbital along the axis of Vzz holds 1.08 electrons, and the two across it 1.11 each on average; Sn2's valence shell holds 1.83 s and 3.49 p electrons, of which the p orbital along the axis of Vzz holds 1.22 electrons, and the two across it 1.14 each on average. These counts move charge from anions to cations, so they compare only between sites with like neighbours, and to about 0.03 electron. In our tests an imbalance of under 0.2 electron followed the gradient poorly. In a few test crystals an s electron was worth about +3.6 mm/s of shift, and a p electron −0.4.", "The remaining notes are on the crystal's structure and ground state.", "Started from a learned potential's guess instead, DFT relaxes the crystal into another form, with space group P4/mmm and 22.28 Å³ per atom, which is 32 meV per atom lower, and which the energy above the hull doesn't count."]}, "run_times": {"this_property": ["r²SCAN single point with electric field gradients, 2 runs (10 atoms): 11 s (900 k-points) and 21 s (1,734 k-points) on 16 vCPUs (Intel Xeon).", "r²SCAN single point (10 atoms, 392 k-points): 54 s on 4 vCPUs (Intel Xeon).", "Together these used 12 vCPU-minutes."]}}